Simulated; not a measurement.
{"formula": "C22H26CdN8O6", "space_group": "P-1", "property": "spin–orbit splittings at the band edges", "method": {"name": "r²SCAN with spin–orbit coupling", "program": "dft", "known_error": "In our tests on 11 semiconductors with no atom heavier than tellurium, r²SCAN's split-off energies were typically 5% under the measured ones (in Carrier and Wei, arXiv:cond-mat/0403409), while its gaps are usually too narrow, and its spin splittings have had only one test against measurement (Sakano et al., arXiv:1205.3005)."}, "notes": ["The bands, and so the gap, were made self-consistent with spin–orbit coupling, with no atom moved.", "The crystal has an inversion, which with time reversal keeps every level twofold, so no band's spins are split.", "Coordinates of k are in the reciprocal axes of the conventional cell.", "The remaining notes are on the crystal's structure and ground state.", "In a crystal of molecules, the gap in r²SCAN+rVV10 was typically 35 to 45% narrower than by G₀W₀ in our tests."], "values": {"r²SCAN_gap_without_the_coupling_eV": 3.56, "r²SCAN_gap_with_the_coupling_eV": 3.56, "valence_top_at": "zone-boundary point k = (0.5, 0, 0)", "conduction_bottom_at": "zone-boundary point k = (0, 0.5, −0.5)", "valence_spin_splitting_meV": 0, "valence_spin_splitting_coefficient_α_eV_Å": 0, "conduction_spin_splitting_meV": 0, "conduction_spin_splitting_coefficient_α_eV_Å": 0}, "structure": {"cell": {"a": 7.92, "b": 8.931, "c": 9.588, "alpha": 111.59, "beta": 112.72, "gamma": 93.4}, "sites": [["Cd", "1a", 0, 0, 0], ["C", "2i", 0.1057, 0.7357, 0.7119], ["C", "2i", 0.2359, 0.6182, 0.7005], ["C", "2i", 0.2512, 0.8566, 0.4593], ["C", "2i", 0.2683, 0.74, 0.9816], ["C", "2i", 0.2556, 0.7049, 0.3493], ["C", "2i", 0.3677, 0.8934, 0.1404], ["C", "2i", 0.3849, 0.6879, 0.8814], ["C", "2i", 0.4138, 0.6373, 0.3893], ["C", "2i", 0.4112, 0.9374, 0.6104], ["C", "2i", 0.43, 0.1301, 0.3471], ["C", "2i", 0.4279, 0.2822, 0.4586], ["O", "2i", 0.1307, 0.1182, 0.8626], ["O", "2i", 0.1481, 0.3756, 1.0134], ["O", "2i", 0.234, 0.3144, 0.8139], ["N", "2i", 0.0883, 0.7596, 0.8671], ["N", "2i", 0.1706, 0.2707, 0.8978], ["N", "2i", 0.2948, 0.0211, 0.1899], ["N", "2i", 0.4564, 0.087, 0.745], ["H", "2i", -0.016, 0.668, 0.8423], ["H", "2i", 0.033, 0.3098, 0.3939], ["H", "2i", 0.1692, 0.8551, 0.7259], ["H", "2i", 0.1298, 0.9096, 0.4277], ["H", "2i", 0.1356, 0.6373, 0.2287], ["H", "2i", 0.1616, 0.4927, 0.6634], ["H", "2i", 0.2348, 0.6397, 0.0135], ["H", "2i", 0.2943, 0.6162, 0.6139], ["H", "2i", 0.308, 0.3367, 0.4275], ["H", "2i", 0.3709, 0.1682, 0.7581], ["H", "2i", 0.4109, 0.5194, 0.2986], ["H", "2i", 0.4864, 0.796, 0.9095], ["H", "2i", 0.4606, 0.5975, 0.911]], "relaxed_in": "r²SCAN+rVV10", "starting_structure": "a measured one from the Crystallography Open Database"}, "ground_state": {"method": "r²SCAN+rVV10", "program": "dft", "energy_above_hull_meV_per_atom": 274, "magnetic_order": "none"}, "notes_on_the_results": {"notes": ["Without the coupling, neither edge is a threefold level that lies clear of the other bands, so no split-off energy is given.", "The remaining notes are on the crystal's structure and ground state.", "Its volume ends 7% smaller than in the measured structure from which it began. The calculation leaves out thermal and zero-point expansion."]}, "run_times": {"this_property": ["r²SCAN single point, 2 runs (63 atoms): 7 s (3×3×3 k-mesh) and 25 s (80 k-points) on 16 vCPUs.", "r²SCAN single point with band energies, 2 runs (63 atoms, 3×3×3 k-mesh): 22 s (bands at 107 k-points) and 30 s (bands at 52 k-points) on 16 vCPUs.", "r²SCAN+SOC single point with band energies (63 atoms, 3×3×3 k-mesh, with a search for the band edges over many further k-points): 50 s on 16 vCPUs (Intel Xeon).", "Together these used 36 vCPU-minutes."]}}